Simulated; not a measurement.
{"material": "amorphous Si₀.₇Ta₀.₃O₂.₁₅ on AlGaAs₂", "family": "amorphous insulators on silicon, germanium and other cubic channels", "design": {"channel": "AlGaAs2", "host": "Si", "guest": "Ta", "share": 0.3, "nitrogen": 0}, "what": "one periodic stack of amorphous Si₀.₇Ta₀.₃O₂.₁₅ and AlGaAs₂(001), with two interfaces", "formula": "Al24Ga24Ta14As40O111Si32", "method": "A stack is periodic, with two abrupt interfaces on AlGaAs₂(001), and has no native oxide, interlayer, hydrogen or fixed charge. Both of the channel's faces end in Al and Ga. The insulator has just enough extra anions to take the electrons of the faces' cut bonds. The channel is an unstrained, ordered cell of eight atoms, and not a random alloy. The insulator was melted and quenched between the faces by the learned potential PET-MAD, with every mass set to 25 u, under restraints that keep the channel whole, its back bonds free of anions, the anions apart and the film unpolarised. Then r²SCAN relaxed it for up to about eight steps at one k-point, with the channel's inner planes held, and lined up the two sides by the potentials at their atoms. The insulator's edges are medians over 6 cells of the glass alone, which PET-MAD quenched and r²SCAN relaxed. They are from PBE0 with 1/ε∞ of exact exchange, in one snapshot of PET-MAD's zero-point and 300 K vibrations. The channel's edges are HSE06's at r²SCAN's lattice, with the valence edge raised as spin–orbit coupling raises r²SCAN's. The code is our DFT code, but for the channel's lattice and spin–orbit shift and the glass's ε∞, which are VASP's.", "check_against_measurements": {"summary": "This method failed its check, against internal photoemission from one group on 12 channels and photoemission from seven groups on silicon. Between channels, a change in the insulator's conduction edge over the channel's valence edge was 0.68 eV off (root mean square), where 0.5 was allowed and predicting no change gives 0.70. A change of insulator was 0.69 eV off for electrons, against 0.64, and 0.87 for holes, against 0.92. Without silica, both were about twice as far off as predicting no change. Against internal photoemission, the conduction edges of insulators other than silica lay 0.5 eV too low on silicon, on average, and 0.5 eV too high on germanium. Barriers for holes were 0.7 eV too high on average, and Al₂O₃'s and HfO₂'s on silicon 0.9 to 2.3 eV too high. Nine of the alloy channels weren't compared, SiGe among them. The channel's gap, which the barrier for electrons subtracts, is unchecked, as are the density, the permittivity and the bonds.", "properties": {}}, "caveats": ["The potential feels no long-range field, and it sets where the ions near the interface end up, and so the interface's dipole. Melting eight pairs again in r²SCAN moved their mean barriers by up to 0.7 eV, and the standard errors leave that out.", "A stack has a gap if r²SCAN gives it over 0.3 eV at its one k-point. The others are averaged in, and the mean is unsound if they are the majority.", "By our own rule, a cell is partly crystallised if its cations' strongest Bragg peak is over half a perfect crystal's. Glassy ones have 0.15 to 0.4 of it, and some lie between.", "The hybrid's gaps of these glasses can miss those of real films by about 2 eV either way. Silica's is 9.9 eV against a measured 8.9 (Afanas'ev and Stesmans, 2000)."], "this_stack": {"electron_barrier_ev": 0.573, "hole_barrier_ev": 5.729, "r2scan_gap_at_one_k_point_ev": 0.585}, "mean_of_all_stacks": {"electron_barrier_ev": 0.99, "hole_barrier_ev": 5.31, "percent_with_a_gap": 90.0}, "partly_crystallised": false, "strongest_bragg_peak_of_the_cations": 0.175, "mean_atom_of_the_channel_faces": {"bonds_to_insulator_anions": 2.0, "bonds_to_insulator_cations": 0.062, "bonds_along_the_face": 0.0, "share_with_under_four_bonds": 0.0}, "largest_force_left_ev_angstrom": 0.093, "quench_ps": 13.8, "structure_from_learned_potential": {"lattice_angstrom": [[11.347, 0.0, 0.0], [0.0, 11.347, 0.0], [0.0, 0.0, 34.049]], "sites_fractional": [["Al", 0.0413, 0.0247, 0.4176], ["Ga", 0.2378, 0.2447, 0.4186], ["Al", 0.9962, 0.487, 0.4232], ["Ga", 0.2549, 0.7671, 0.4109], ["Al", 0.4887, 0.9838, 0.4125], ["Ga", 0.7782, 0.2785, 0.4147], ["Al", 0.5342, 0.5388, 0.4208], ["Ga", 0.7368, 0.7465, 0.4147], ["As", 0.1258, 0.3813, 0.3765], ["As", 0.3829, 0.1369, 0.3764], ["As", 0.1234, 0.8823, 0.3709], ["As", 0.3802, 0.6256, 0.3764], ["As", 0.6301, 0.3877, 0.3766], ["As", 0.8813, 0.124, 0.3778], ["As", 0.6252, 0.8776, 0.3717], ["As", 0.8849, 0.6281, 0.3786], ["Al", 0.0034, 0.2514, 0.3351], ["Ga", 0.2568, 0.0082, 0.3336], ["Al", 0.9997, 0.75, 0.3335], ["Ga", 0.2511, 0.5027, 0.335], ["Al", 0.5076, 0.2579, 0.3346], ["Ga", 0.7533, 0.0074, 0.3341], ["Al", 0.4989, 0.75, 0.3327], ["Ga", 0.7578, 0.5065, 0.3347], ["As", 0.1246, 0.125, 0.2916], ["As", 0.3754, 0.375, 0.2916], ["As", 0.1246, 0.625, 0.2916], ["As", 0.3754, 0.875, 0.2916], ["As", 0.6246, 0.125, 0.2916], ["As", 0.8754, 0.375, 0.2916], ["As", 0.6246, 0.625, 0.2916], ["As", 0.8754, 0.875, 0.2916], ["Al", 0.0, 0.0, 0.2499], ["Ga", 0.25, 0.25, 0.2499], ["Al", 0.0, 0.5, 0.2499], ["Ga", 0.25, 0.75, 0.2499], ["Al", 0.5, 0.0, 0.2499], ["Ga", 0.75, 0.25, 0.2499], ["Al", 0.5, 0.5, 0.2499], ["Ga", 0.75, 0.75, 0.2499], ["As", 0.1246, 0.375, 0.2083], ["As", 0.3754, 0.125, 0.2083], ["As", 0.1246, 0.875, 0.2083], ["As", 0.3754, 0.625, 0.2083], ["As", 0.6246, 0.375, 0.2083], ["As", 0.8754, 0.125, 0.2083], ["As", 0.6246, 0.875, 0.2083], ["As", 0.8754, 0.625, 0.2083], ["Al", 0.0, 0.25, 0.1666], ["Ga", 0.25, 0.0, 0.1666], ["Al", 0.0, 0.75, 0.1666], ["Ga", 0.25, 0.5, 0.1666], ["Al", 0.5, 0.25, 0.1666], ["Ga", 0.75, 0.0, 0.1666], ["Al", 0.5, 0.75, 0.1666], ["Ga", 0.75, 0.5, 0.1666], ["As", 0.1246, 0.125, 0.125], ["As", 0.3754, 0.375, 0.125], ["As", 0.1246, 0.625, 0.125], ["As", 0.3754, 0.875, 0.125], ["As", 0.6246, 0.125, 0.125], ["As", 0.8754, 0.375, 0.125], ["As", 0.6246, 0.625, 0.125], ["As", 0.8754, 0.875, 0.125], ["Al", 0.0036, 0.9951, 0.0874], ["Ga", 0.2508, 0.2543, 0.0821], ["Al", 0.9958, 0.5043, 0.0807], ["Ga", 0.2556, 0.745, 0.0827], ["Al", 0.4983, 0.9999, 0.0823], ["Ga", 0.7459, 0.2565, 0.0851], ["Al", 0.4975, 0.5009, 0.079], ["Ga", 0.7493, 0.7495, 0.0819], ["As", 0.1169, 0.3751, 0.0394], ["As", 0.3818, 0.1336, 0.0411], ["As", 0.1205, 0.8695, 0.0456], ["As", 0.3685, 0.6281, 0.0368], ["As", 0.6414, 0.3829, 0.0401], ["As", 0.8776, 0.1249, 0.0524], ["As", 0.6207, 0.8715, 0.0398], ["As", 0.8751, 0.6331, 0.036], ["Al", 0.9943, 0.2327, 0.0056], ["Ga", 0.2237, 0.0224, 0.0117], ["Al", 0.987, 0.7795, 0.9974], ["Ga", 0.2624, 0.4716, 0.9963], ["Al", 0.4973, 0.2866, 0.9992], ["Ga", 0.7601, 0.005, 0.0099], ["Al", 0.516, 0.729, 0.9945], ["Ga", 0.7304, 0.5295, 0.9927], ["O", 0.7612, 0.1628, 0.8359], ["O", 0.2904, 0.0451, 0.4908], ["O", 0.3658, 0.6659, 0.8417], ["Si", 0.5413, 0.5681, 0.6715], ["O", 0.075, 0.9371, 0.9305], ["O", 0.7089, 0.0861, 0.7664], ["O", 0.4751, 0.4618, 0.4597], ["Si", 0.2912, 0.391, 0.9054], ["Si", 0.8065, 0.5313, 0.7073], ["O", 0.1172, 0.1485, 0.4255], ["O", 0.2902, 0.2424, 0.7836], ["Si", 0.1456, 0.6407, 0.4853], ["Ta", 0.3933, 0.338, 0.7649], ["O", 0.4663, 0.0186, 0.6408], ["Si", 0.8178, 0.1312, 0.793], ["O", 0.1385, 0.5972, 0.8256], ["O", 0.0369, 0.9505, 0.4614], ["O", 0.1323, 0.7792, 0.8808], ["O", 0.1733, 0.7855, 0.7071], ["O", 0.2105, 0.7426, 0.4613], ["O", 0.9103, 0.6749, 0.5744], ["O", 0.1227, 0.007, 0.7307], ["Si", 0.7947, 0.8508, 0.4967], ["Si", 0.1312, 0.9272, 0.8877], ["Si", 0.5654, 0.0835, 0.6672], ["O", 0.3389, 0.2868, 0.6349], ["O", 0.5629, 0.595, 0.8521], ["Si", 0.0375, 0.4476, 0.6857], ["Ta", 0.9607, 0.1832, 0.5669], ["Si", 0.1358, 0.9452, 0.5816], ["O", 0.0345, 0.691, 0.5108], ["O", 0.7748, 0.4946, 0.9391], ["O", 0.2356, 0.4546, 0.9426], ["O", 0.4849, 0.0347, 0.7864], ["O", 0.0427, 0.9804, 0.8552], ["Si", 0.9501, 0.7733, 0.6049], ["O", 0.8817, 0.4006, 0.4447], ["O", 0.9297, 0.3859, 0.875], ["O", 0.8688, 0.657, 0.7186], ["O", 0.7994, 0.7135, 0.5098], ["O", 0.6555, 0.441, 0.5095], ["O", 0.0359, 0.5744, 0.8937], ["O", 0.9082, 0.0905, 0.9296], ["O", 0.5421, 0.2762, 0.9508], ["O", 0.2647, 0.9659, 0.888], ["Ta", 0.3872, 0.9328, 0.9279], ["O", 0.5584, 0.2214, 0.6553], ["O", 0.1306, 0.9311, 0.5346], ["Si", 0.5704, 0.1147, 0.7588], ["O", 0.8571, 0.8838, 0.6113], ["Si", 0.4783, 0.2074, 0.9161], ["O", 0.9045, 0.7665, 0.9006], ["O", 0.8988, 0.4757, 0.6745], ["O", 0.9045, 0.084, 0.6971], ["Si", 0.3731, 0.9432, 0.4734], ["Ta", 0.2171, 0.7431, 0.8181], ["O", 0.7374, 0.2493, 0.4665], ["Si", 0.4144, 0.9134, 0.7826], ["O", 0.4574, 0.8129, 0.957], ["O", 0.5411, 0.2498, 0.7692], ["Ta", 0.5272, 0.9264, 0.5363], ["O", 0.5531, 0.6598, 0.6352], ["O", 0.5155, 0.8113, 0.7923], ["O", 0.404, 0.3045, 0.7083], ["O", 0.3574, 0.8937, 0.4287], ["Si", 0.933, 0.3706, 0.7618], ["O", 0.4253, 0.6156, 0.6981], ["O", 0.7572, 0.2521, 0.9082], ["O", 0.0898, 0.8386, 0.7993], ["O", 0.3848, 0.6687, 0.5773], ["O", 0.0285, 0.3686, 0.7255], ["O", 0.2697, 0.2498, 0.5588], ["Si", 0.2287, 0.9219, 0.7144], ["O", 0.6831, 0.3813, 0.8555], ["O", 0.9997, 0.4232, 0.8003], ["O", 0.4422, 0.4852, 0.5367], ["O", 0.8882, 0.2782, 0.9719], ["Si", 0.9817, 0.9187, 0.8169], ["O", 0.1882, 0.3806, 0.8701], ["O", 0.8147, 0.6048, 0.8571], ["Si", 0.3451, 0.9456, 0.6364], ["O", 0.5442, 0.0719, 0.7138], ["O", 0.0521, 0.7129, 0.9566], ["Ta", 0.997, 0.7435, 0.6977], ["Si", 0.5145, 0.4183, 0.5019], ["O", 0.7924, 0.8574, 0.4501], ["O", 0.271, 0.9683, 0.5964], ["O", 0.5011, 0.4428, 0.6543], ["Si", 0.0327, 0.7061, 0.9105], ["Si", 0.9909, 0.9822, 0.7139], ["Ta", 0.0634, 0.4666, 0.8507], ["O", 0.4647, 0.8542, 0.8807], ["O", 0.2408, 0.5913, 0.5179], ["O", 0.3459, 0.2591, 0.9099], ["O", 0.3935, 0.4707, 0.8849], ["Si", 0.8115, 0.1856, 0.9466], ["O", 0.0724, 0.1027, 0.9857], ["O", 0.9445, 0.8629, 0.7359], ["O", 0.2581, 0.485, 0.5851], ["Ta", 0.2127, 0.342, 0.6041], ["O", 0.3771, 0.8064, 0.6389], ["Si", 0.0242, 0.9768, 0.5063], ["Ta", 0.5358, 0.7609, 0.8454], ["Ta", 0.2709, 0.613, 0.7209], ["Ta", 0.7924, 0.4657, 0.8869], ["O", 0.5523, 0.202, 0.8747], ["Si", 0.4641, 0.7386, 0.6085], ["O", 0.9969, 0.9121, 0.6705], ["O", 0.0507, 0.0536, 0.5956], ["O", 0.2744, 0.6916, 0.7683], ["O", 0.1007, 0.5812, 0.6992], ["O", 0.261, 0.9784, 0.6728], ["O", 0.913, 0.9182, 0.9837], ["Ta", 0.8003, 0.3712, 0.4974], ["O", 0.3466, 0.9082, 0.7402], ["O", 0.4908, 0.2787, 0.5097], ["O", 0.0948, 0.54, 0.457], ["O", 0.5018, 0.0066, 0.4643], ["O", 0.8529, 0.1454, 0.6107], ["O", 0.2776, 0.4689, 0.7407], ["O", 0.8197, 0.449, 0.7463], ["O", 0.6951, 0.0247, 0.6571], ["Ta", 0.8553, 0.019, 0.6446], ["O", 0.4745, 0.0692, 0.9292], ["O", 0.0826, 0.8228, 0.599], ["O", 0.3151, 0.8833, 0.8149], ["O", 0.6781, 0.913, 0.5167], ["O", 0.2787, 0.9651, 0.9661], ["O", 0.9185, 0.0276, 0.7942], ["O", 0.8921, 0.5044, 0.5186], ["O", 0.9543, 0.7034, 0.647], ["O", 0.4074, 0.8476, 0.508], ["O", 0.8438, 0.2732, 0.5405], ["O", 0.3822, 0.3759, 0.0052], ["Si", 0.8235, 0.7483, 0.8618], ["O", 0.8994, 0.9198, 0.5204], ["Si", 0.3329, 0.5619, 0.5514], ["O", 0.6902, 0.7973, 0.8624], ["O", 0.6154, 0.6285, 0.9797], ["O", 0.7177, 0.1066, 0.9705], ["O", 0.5349, 0.839, 0.5835], ["O", 0.2844, 0.2721, 0.4715], ["Si", 0.6859, 0.2409, 0.8665], ["Si", 0.4506, 0.3125, 0.6644], ["O", 0.1205, 0.3959, 0.6514], ["O", 0.8831, 0.2428, 0.7736], ["O", 0.6694, 0.5528, 0.6938], ["O", 0.0136, 0.1174, 0.5195], ["Si", 0.9911, 0.0139, 0.9577], ["O", 0.0574, 0.3031, 0.583], ["O", 0.8839, 0.8193, 0.8264], ["Ta", 0.3486, 0.193, 0.5133], ["Si", 0.4329, 0.534, 0.8452], ["Si", 0.9106, 0.6422, 0.5276], ["O", 0.6298, 0.646, 0.4345], ["O", 0.466, 0.0719, 0.5442], ["O", 0.4229, 0.4562, 0.8064]]}, "structure_after_r2scan": {"lattice_angstrom": [[11.347, 0.0, 0.0], [0.0, 11.347, 0.0], [0.0, 0.0, 34.049]], "sites_fractional": [["Al", 0.0377, 0.0173, 0.4181], ["Ga", 0.2303, 0.2371, 0.4178], ["Al", 0.99, 0.4801, 0.422], ["Ga", 0.2521, 0.7579, 0.4105], ["Al", 0.4825, 0.9814, 0.4117], ["Ga", 0.7745, 0.2694, 0.4116], ["Al", 0.531, 0.528, 0.4202], ["Ga", 0.7297, 0.7371, 0.4151], ["As", 0.1235, 0.3773, 0.3762], ["As", 0.3777, 0.1337, 0.3761], ["As", 0.1225, 0.8773, 0.3716], ["As", 0.3785, 0.6195, 0.3766], ["As", 0.6286, 0.3824, 0.3756], ["As", 0.8801, 0.1165, 0.3773], ["As", 0.6229, 0.8739, 0.3728], ["As", 0.8813, 0.6253, 0.3791], ["Al", 0.0008, 0.248, 0.3345], ["Ga", 0.2536, 0.0039, 0.333], ["Al", 0.9972, 0.7475, 0.3335], ["Ga", 0.2493, 0.4999, 0.3342], ["Al", 0.5044, 0.2546, 0.3338], ["Ga", 0.7502, 0.0023, 0.3334], ["Al", 0.4964, 0.7474, 0.3329], ["Ga", 0.7559, 0.5045, 0.3341], ["As", 0.1246, 0.125, 0.2916], ["As", 0.3754, 0.375, 0.2916], ["As", 0.1246, 0.625, 0.2916], ["As", 0.3754, 0.875, 0.2916], ["As", 0.6246, 0.125, 0.2916], ["As", 0.8754, 0.375, 0.2916], ["As", 0.6246, 0.625, 0.2916], ["As", 0.8754, 0.875, 0.2916], ["Al", 0.0, 0.0, 0.2499], ["Ga", 0.25, 0.25, 0.2499], ["Al", 0.0, 0.5, 0.2499], ["Ga", 0.25, 0.75, 0.2499], ["Al", 0.5, 0.0, 0.2499], ["Ga", 0.75, 0.25, 0.2499], ["Al", 0.5, 0.5, 0.2499], ["Ga", 0.75, 0.75, 0.2499], ["As", 0.1246, 0.375, 0.2083], ["As", 0.3754, 0.125, 0.2083], ["As", 0.1246, 0.875, 0.2083], ["As", 0.3754, 0.625, 0.2083], ["As", 0.6246, 0.375, 0.2083], ["As", 0.8754, 0.125, 0.2083], ["As", 0.6246, 0.875, 0.2083], ["As", 0.8754, 0.625, 0.2083], ["Al", 0.0, 0.25, 0.1666], ["Ga", 0.25, 0.0, 0.1666], ["Al", 0.0, 0.75, 0.1666], ["Ga", 0.25, 0.5, 0.1666], ["Al", 0.5, 0.25, 0.1666], ["Ga", 0.75, 0.0, 0.1666], ["Al", 0.5, 0.75, 0.1666], ["Ga", 0.75, 0.5, 0.1666], ["As", 0.1246, 0.125, 0.125], ["As", 0.3754, 0.375, 0.125], ["As", 0.1246, 0.625, 0.125], ["As", 0.3754, 0.875, 0.125], ["As", 0.6246, 0.125, 0.125], ["As", 0.8754, 0.375, 0.125], ["As", 0.6246, 0.625, 0.125], ["As", 0.8754, 0.875, 0.125], ["Al", 0.0048, 0.9929, 0.0869], ["Ga", 0.2503, 0.2519, 0.0829], ["Al", 0.9978, 0.5014, 0.0807], ["Ga", 0.2573, 0.743, 0.0834], ["Al", 0.4986, 1.0, 0.0821], ["Ga", 0.7488, 0.2531, 0.0853], ["Al", 0.4983, 0.4981, 0.0794], ["Ga", 0.7505, 0.7476, 0.0822], ["As", 0.1154, 0.366, 0.0385], ["As", 0.3788, 0.1331, 0.0396], ["As", 0.1205, 0.8638, 0.045], ["As", 0.3642, 0.6196, 0.0373], ["As", 0.638, 0.3733, 0.0397], ["As", 0.8769, 0.1196, 0.0511], ["As", 0.6179, 0.8664, 0.0399], ["As", 0.8745, 0.6267, 0.0358], ["Al", 0.9932, 0.2231, 0.0033], ["Ga", 0.2224, 0.0164, 0.0111], ["Al", 0.9884, 0.7699, 0.9973], ["Ga", 0.26, 0.4581, 0.9955], ["Al", 0.4946, 0.2791, 0.9975], ["Ga", 0.7602, 0.9947, 0.0099], ["Al", 0.5143, 0.7182, 0.9967], ["Ga", 0.7256, 0.5198, 0.9942], ["O", 0.7551, 0.1307, 0.8358], ["O", 0.2811, 0.026, 0.4916], ["O", 0.3579, 0.6331, 0.8412], ["Si", 0.5384, 0.5396, 0.6709], ["O", 0.0713, 0.9224, 0.9283], ["O", 0.7041, 0.0551, 0.7658], ["O", 0.4698, 0.443, 0.4575], ["Si", 0.2827, 0.3585, 0.9059], ["Si", 0.8026, 0.5001, 0.7079], ["O", 0.1104, 0.1424, 0.4281], ["O", 0.2856, 0.2064, 0.7791], ["Si", 0.1367, 0.6311, 0.4848], ["Ta", 0.3889, 0.3069, 0.7638], ["O", 0.4619, 0.9903, 0.6398], ["Si", 0.8118, 0.099, 0.793], ["O", 0.128, 0.5695, 0.8252], ["O", 0.0348, 0.9393, 0.4618], ["O", 0.1292, 0.7561, 0.88], ["O", 0.1685, 0.7561, 0.7075], ["O", 0.2071, 0.7303, 0.4613], ["O", 0.9134, 0.6369, 0.5742], ["O", 0.1141, 0.9777, 0.7292], ["Si", 0.7876, 0.8419, 0.4987], ["Si", 0.1295, 0.9051, 0.8863], ["Si", 0.5666, 0.0532, 0.6649], ["O", 0.3372, 0.2626, 0.6341], ["O", 0.5553, 0.5609, 0.8525], ["Si", 0.0347, 0.4168, 0.6877], ["Ta", 0.945, 0.1656, 0.5657], ["Si", 0.12, 0.9183, 0.5842], ["O", 0.0213, 0.6847, 0.5078], ["O", 0.7603, 0.4753, 0.9388], ["O", 0.2222, 0.4189, 0.9425], ["O", 0.4804, 0.0034, 0.7848], ["O", 0.0421, 0.9534, 0.8527], ["Si", 0.9468, 0.7352, 0.6055], ["O", 0.874, 0.3904, 0.4419], ["O", 0.9269, 0.3627, 0.8795], ["O", 0.8649, 0.6258, 0.719], ["O", 0.789, 0.7079, 0.5154], ["O", 0.6453, 0.4248, 0.5087], ["O", 0.0421, 0.5511, 0.8949], ["O", 0.9064, 0.0762, 0.9269], ["O", 0.539, 0.2512, 0.9495], ["O", 0.2633, 0.9419, 0.8867], ["Ta", 0.3821, 0.9106, 0.9281], ["O", 0.5562, 0.1922, 0.6541], ["O", 0.122, 0.9122, 0.5371], ["Si", 0.5663, 0.0821, 0.757], ["O", 0.8491, 0.842, 0.6106], ["Si", 0.4756, 0.1799, 0.9157], ["O", 0.9019, 0.7386, 0.9008], ["O", 0.896, 0.4428, 0.6758], ["O", 0.9066, 0.0548, 0.6897], ["Si", 0.3707, 0.9319, 0.4726], ["Ta", 0.2099, 0.7117, 0.8186], ["O", 0.7298, 0.2379, 0.4637], ["Si", 0.4085, 0.8822, 0.7836], ["O", 0.4467, 0.7918, 0.958], ["O", 0.5359, 0.2176, 0.7673], ["Ta", 0.5214, 0.909, 0.5382], ["O", 0.5469, 0.6361, 0.6359], ["O", 0.5094, 0.7807, 0.7933], ["O", 0.4076, 0.2862, 0.7069], ["O", 0.3566, 0.8833, 0.4279], ["Si", 0.9261, 0.3403, 0.7635], ["O", 0.4229, 0.5818, 0.6985], ["O", 0.7515, 0.236, 0.9066], ["O", 0.0846, 0.8071, 0.7973], ["O", 0.3783, 0.6408, 0.5785], ["O", 0.024, 0.3394, 0.7278], ["O", 0.2601, 0.2294, 0.5585], ["Si", 0.2228, 0.8922, 0.7154], ["O", 0.682, 0.353, 0.8514], ["O", 0.9878, 0.3926, 0.8027], ["O", 0.4255, 0.4649, 0.5336], ["O", 0.8873, 0.2658, 0.969], ["Si", 0.9778, 0.8873, 0.8159], ["O", 0.181, 0.3482, 0.8697], ["O", 0.8154, 0.5729, 0.8573], ["Si", 0.3379, 0.9209, 0.6371], ["O", 0.5453, 0.0404, 0.7117], ["O", 0.0546, 0.6992, 0.9567], ["Ta", 0.9925, 0.7129, 0.6979], ["Si", 0.5048, 0.3993, 0.5], ["O", 0.7868, 0.8432, 0.4524], ["O", 0.2533, 0.9488, 0.5997], ["O", 0.5041, 0.4155, 0.6513], ["Si", 0.032, 0.6833, 0.9111], ["Si", 0.9859, 0.9522, 0.7096], ["Ta", 0.0558, 0.4382, 0.8529], ["O", 0.4582, 0.8197, 0.881], ["O", 0.2245, 0.5831, 0.5201], ["O", 0.3408, 0.2273, 0.9095], ["O", 0.3842, 0.4395, 0.8851], ["Si", 0.8109, 0.1702, 0.9452], ["O", 0.0701, 0.0931, 0.9828], ["O", 0.935, 0.8372, 0.7332], ["O", 0.246, 0.4607, 0.5844], ["Ta", 0.2077, 0.316, 0.6043], ["O", 0.3676, 0.781, 0.6384], ["Si", 0.0217, 0.9613, 0.5069], ["Ta", 0.5315, 0.7285, 0.8463], ["Ta", 0.2671, 0.582, 0.7212], ["Ta", 0.7823, 0.4351, 0.888], ["O", 0.5473, 0.1778, 0.8737], ["Si", 0.4574, 0.7133, 0.6088], ["O", 0.9965, 0.8746, 0.6681], ["O", 0.0209, 0.0158, 0.5999], ["O", 0.2697, 0.6594, 0.7685], ["O", 0.0964, 0.5512, 0.7012], ["O", 0.2609, 0.9529, 0.675], ["O", 0.9133, 0.9064, 0.9823], ["Ta", 0.791, 0.3599, 0.4939], ["O", 0.3396, 0.8767, 0.7414], ["O", 0.4851, 0.2595, 0.5093], ["O", 0.0885, 0.5277, 0.4571], ["O", 0.4917, 0.0075, 0.4637], ["O", 0.8278, 0.1145, 0.6033], ["O", 0.2728, 0.4382, 0.7412], ["O", 0.8133, 0.418, 0.747], ["O", 0.6952, 0.9955, 0.6532], ["Ta", 0.8577, 0.9885, 0.6376], ["O", 0.4792, 0.0406, 0.9273], ["O", 0.0774, 0.7893, 0.5988], ["O", 0.308, 0.8531, 0.8155], ["O", 0.6722, 0.908, 0.5181], ["O", 0.2768, 0.959, 0.965], ["O", 0.9101, 0.9942, 0.7938], ["O", 0.8824, 0.4946, 0.5135], ["O", 0.9534, 0.6653, 0.6474], ["O", 0.4104, 0.8343, 0.5061], ["O", 0.8461, 0.2652, 0.5374], ["O", 0.3992, 0.3906, 0.9963], ["Si", 0.8214, 0.7162, 0.8623], ["O", 0.8934, 0.9131, 0.5213], ["Si", 0.3195, 0.5407, 0.5511], ["O", 0.687, 0.763, 0.8626], ["O", 0.6201, 0.6268, 0.9799], ["O", 0.7178, 0.0915, 0.969], ["O", 0.5278, 0.813, 0.5839], ["O", 0.2789, 0.2569, 0.4722], ["Si", 0.6805, 0.2154, 0.8648], ["Si", 0.4514, 0.2868, 0.6626], ["O", 0.1211, 0.3692, 0.6539], ["O", 0.8772, 0.2106, 0.7735], ["O", 0.6663, 0.5236, 0.6935], ["O", 0.017, 0.1014, 0.5216], ["Si", 0.9898, 0.0016, 0.9559], ["O", 0.0488, 0.2678, 0.5892], ["O", 0.8819, 0.7868, 0.8267], ["Ta", 0.3419, 0.1743, 0.5125], ["Si", 0.4249, 0.5015, 0.8454], ["Si", 0.9025, 0.6283, 0.5263], ["O", 0.6273, 0.6328, 0.4361], ["O", 0.4567, 0.052, 0.5462], ["O", 0.4156, 0.4216, 0.8066]]}, "definitions": "The barrier for holes is the channel's valence edge less the insulator's, and that for electrons is the insulator's conduction edge less the channel's. By our own rule, the glass's valence edge passes over one filled level for every 20 anions, which in oxides usually puts it 0.2 to 0.7 eV under the highest, and with nitrogen can put it further. Its conduction edge passes over up to as many empty levels that are spread over fewer than ten atoms.", "run_times": ["r²SCAN and HSE06 on the channel's crystal in our DFT code (8 atoms): 41 s on 16 vCPUs (AMD EPYC).", "melt, quench and vibrations of the glass with PET-MAD, 6 runs (107 atoms): 2,480 to 3,565 s each on 4 vCPUs (AMD EPYC).", "r²SCAN relaxation of the glass in our DFT code, 6 runs (107 atoms): 156 to 542 s each on 16 vCPUs (Intel Xeon).", "levels of the glass in our DFT code, once with HSE06 and twice with dielectric-dependent PBE0, 6 runs (107 atoms): 221 to 719 s each on 16 vCPUs (AMD EPYC, Intel Xeon).", "melt and quench of the insulator on the channel with PET-MAD, 10 runs (245 atoms): 529 to 1,305 s each on 16 vCPUs (AMD EPYC, Intel Xeon).", "r²SCAN relaxation of the stack in our DFT code, 10 runs (245 atoms): 223 to 1,096 s each on 16 vCPUs (AMD EPYC, Intel Xeon)."]}